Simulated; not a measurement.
{"formula": "Bi2AuF12", "space_group": "P-1", "property": "electric field gradients and quadrupole couplings", "method": {"name": "r²SCAN+rVV10", "program": "dft", "known_error": "These runs use the DFT code's usual PAW data, as the ground state did."}, "notes": ["Spin–orbit coupling is left out, which can move the gradients at and beside Bi and Au. In our tests it moved some heavy elements' by next to nothing, and Bi's in Bi₂Se₃ by over half.", "The gradients are those of the magnetic state, whose order, uneven filling of the orbitals or slight distortion can give a site a gradient or an asymmetry that the structure's symmetry forbids. Where it makes a site's atoms differ, the largest is given. An NQR line leaves out the hyperfine field of that order, which would split it.", "The remaining notes are on the crystal's structure and ground state.", "Without a U, the gap in r²SCAN+rVV10 of a compound with moments on an open d shell can be several times too narrow.", "With spin–orbit coupling a gap in r²SCAN+rVV10 is usually too narrow, so it needn't be nearer the real one than the gap without.", "r²SCAN+rVV10 can choose the wrong magnetic order, or give one to a crystal that really has none."], "caution": "Some of these results are doubtful; see the notes after them.", "structure": {"cell": {"a": 5.03, "b": 5.35, "c": 8.632, "alpha": 79.04, "beta": 90.68, "gamma": 72.26}, "sites": [["Bi", "2i", 0.2401, 0.5388, 0.7165], ["Au", "1a", 0, 0, 0], ["F", "2i", 0.1764, 0.3076, 0.933], ["F", "2i", 0.1412, 0.2727, 0.6159], ["F", "2i", 0.1502, 0.2304, 0.2805], ["F", "2i", 0.3148, 0.7701, 0.875], ["F", "2i", 0.3471, 0.7597, 0.5339], ["F", "2i", 0.3637, 0.6853, 0.2197]], "relaxed_in": "r²SCAN+rVV10", "starting_structure": "a guess, made by putting other elements into another crystal's structure, and relaxing or resizing it with learned potentials"}, "values": {"sites": {"Bi": {"Vzz_1e21_V_per_m2": 14.8, "asymmetry": 0.88, "Vzz_axis": "at 54° to its shortest bond (to F)", "isotope": "209Bi", "quadrupole_coupling_size_MHz": 151, "highest_NQR_line_MHz": 23.6}, "Au": {"Vzz_1e21_V_per_m2": -24.1, "asymmetry": 0.14, "isotope": "197Au", "quadrupole_coupling_size_MHz": 319, "highest_NQR_line_MHz": 160}, "F1": {"Vzz_1e21_V_per_m2": 18.0, "asymmetry": 0.38}, "F2": {"Vzz_1e21_V_per_m2": 20.0, "asymmetry": 0.08}, "F3": {"Vzz_1e21_V_per_m2": 20.8, "asymmetry": 0.04}, "F4": {"Vzz_1e21_V_per_m2": 15.8, "asymmetry": 0.57}, "F5": {"Vzz_1e21_V_per_m2": 21.3, "asymmetry": 0.05}, "F6": {"Vzz_1e21_V_per_m2": 20.9, "asymmetry": 0.02}}}, "ground_state": {"method": "r²SCAN+rVV10", "program": "dft", "energy_above_hull_meV_per_atom": 78, "magnetic_order": "antiferromagnetic"}, "notes_on_the_results": {"notes": ["The gradients are for atoms at rest. Vzz is the tensor's principal value of largest size. A coupling is the size of eQVzz/h, for the isotope's tabulated quadrupole moment Q (Stone, IAEA, INDC(NDS)-0833, 2021, and for Bi arXiv:2503.19488). A site's number counts its element's sites in the structure's order.", "By Löwdin's projections in the DFT code, Bi's p orbital along the axis of Vzz holds 0.45 electrons, and the two across it 0.45 each on average. These counts move charge from anions to cations, so they compare only between sites with like neighbours, and to about 0.03 electron. In our tests an imbalance of under 0.2 electron followed the gradient poorly.", "The gradient at Au is less sure than the known error says. Those of linear gold(I) were 11 to 38% too small, and those of square-planar gold(III) up to 1.9 mm/s off, most of all where the measured one is near zero.", "Where the asymmetry is near 1, Vzz's sign and axis say little.", "The remaining notes are on the crystal's structure and ground state.", "The ground state's band edges weren't searched for again with spin–orbit coupling, so its gap with that may be too wide."]}, "run_times": {"this_property": ["r²SCAN+rVV10 single point with electric field gradients (30 atoms, 96 k-points, spin-polarised): 1.7 min on 16 vCPUs (Intel Xeon).", "r²SCAN+rVV10 single point (30 atoms, 96 k-points, spin-polarised): 68 s on 16 vCPUs (AMD EPYC).", "Together these used 45 vCPU-minutes."]}}